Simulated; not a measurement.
{"formula": "CeHfFe2H6", "space_group": "R-3m", "property": "magnetic ground state among collinear orders", "method": {"name": "r²SCAN", "program": "dft", "known_error": "On compounds of Ce, Yb and the actinides in our tests, it told rightly whether a magnet has a net moment or is an antiferromagnet in 29 of 41, and gave moments to 30 of 43 that have no magnetic order. Its competing phases and elements may have used any of our builds. Put on one zero, their energies agreed within 0.13 meV per atom in nine of ten, but about one magnetic run in fifty ended in another state."}, "notes": ["The moments are spins alone, and a site's is that within a sphere whose radius is about 0.4 of its atom's shortest bond.", "The values with spin–orbit coupling rest on a further run, with no atom moved and the spins started along c. All the others leave it out. A small change in Ce's spin doesn't show that the coupling matters little.", "r²SCAN leaves the 4f electron of trivalent Ce at the Fermi level, which can make an insulator a metal. A partly filled 4f shell has several states in r²SCAN, and a calculation can end in one that is up to 0.1 eV per atom above the lowest.", "Beside the open 4f shell of trivalent Ce, Eu or Yb, the gap in r²SCAN usually opens at the 4f levels, and was 4 to 8 times too narrow in our tests on five oxides.", "The moment on Ce is the spin alone, without the orbital moment, which opposes the spin and is usually larger.", "r²SCAN puts the magnetic metals Cr, Fe and Co too low in energy beside many of their compounds, so this crystal's energy above the hull may be too high."], "caution": "Some of these results are doubtful; see the notes after them.", "structure": {"cell": {"a": 4.456, "c": 16.417}, "sites": [["Ce", "3a", 0, 0, 0], ["Hf", "3b", 0, 0, 0.5], ["Fe", "6c", 0, 0, 0.2096], ["H", "18h", 0.1636, 0.8364, 0.4004]], "relaxed_in": "r²SCAN", "starting_structure": "a calculated one from the Alexandria database"}, "values": {"magnetic_order": "ferrimagnetic", "kind_of_order_is_decided_in_this_method": true, "net_moment_μB_per_formula_unit": 0.0, "site_moments_μB": {"Ce": 0.9, "Fe": [0.36, -1.35]}, "with_spin_orbit": {"sizes_of_spin_moments_μB": {"Ce": 0.88, "Fe": {"from": 0.36, "to": 1.34}}}, "without_it_on_the_same_k_points": {"sizes_of_spin_moments_μB": {"Ce": 0.9, "Fe": {"from": 0.36, "to": 1.35}}}, "list_of_orders": [{"order": "the ground state's order (spins opposed in all of the Fe–Fe pairs at 2.90 Å, none at 6.01 Å, none of the Ce–Ce pairs at 6.01 Å and half of the Ce–Fe pairs at 3.26 Å)", "energy_meV_per_magnetic_atom": -16.6}, {"order": "spins opposed in none of the Ce–Ce pairs at 6.01 Å and all of the Ce–Fe pairs at 3.26 Å (1.0 μB on only half of the Fe)", "energy_meV_per_magnetic_atom": -8.4}, {"order": "Ce opposed to Fe (spins opposed in none of the Fe–Fe pairs at 2.90 Å, none at 6.01 Å, none of the Ce–Ce pairs at 6.01 Å and all of the Ce–Fe pairs at 3.26 Å) (0.5 μB on Fe)", "energy_meV_per_magnetic_atom": 0}]}, "ground_state": {"method": "r²SCAN", "program": "dft", "energy_above_hull_meV_per_atom": 91}, "notes_on_the_results": {"notes": ["By their coarse meshes of k-points, the list's energies can be several meV off.", "Spins are opposed in all of the Ce–Fe pairs at 3.28 Å and in all at 3.44 Å.", "This is the lowest state found from 16 collinear starts. The list's distances and energies, per magnetic atom, are from rougher runs with fewer k-points, on the structure relaxed from parallel spins. With the two compared states relaxed and with the full k-points, this state lies 37 meV per magnetic atom below the state that parallel spins led to. Some spins of a parallel start turned over by themselves, so there is no relaxed parallel state to compare with. The list leaves out further states, from +8.5 up. The atoms that count as magnetic here are all of the Ce and half of the Fe.", "In its magnetic order, a distortion shifts atoms by up to 0.03 Å, which is averaged out in the structure that is given."]}}